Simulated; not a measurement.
{"step": "Al(C2H5)2(MeCp)* → Al(C2H5)(MeCp)* + C2H5*", "abbreviations": {"MeCp": "methylcyclopentadienyl, C6H7"}, "face": "Al₃Sc(111)", "about": "Part of a network of reactions for the thermal atomic layer deposition of Al3Sc on itself. The slab was cut from the crystal at rev-vdW-DF2's lattice (a = 4.094 Å), and is 7.3 Å thick, with its lowest 50% of atoms held and Al and Sc outermost. In rev-vdW-DF2 it had the lowest surface energy of 9 endings of 5 low-index faces that aren't polar, each in its smallest cell, at chemical potentials midway between those of the film's equilibria with its two neighbouring solids. In rev-vdW-DF2's tests of this slab with Cl, CO and an adatom, a finer k-mesh than the energies' moved an energy of adsorption by up to 0.03 eV (2.3%), a wider cell (where the site was the same) by 0.04 eV (2.8%), and more held layers by 0.11 eV (7.6%), where the percentages are of those energies' mean size.", "method": "Plane-wave PAW DFT in our DFT code. rev-vdW-DF2 made the structures and vibrations, from starts that learned potentials proposed, and r²SCAN+rVV10, optB88-vdW and RPBE are single points on those structures. optB88-vdW is close kin to rev-vdW-DF2, so their agreement shows little, and RPBE has no dispersion, so it binds large fragments too weakly. A star marks what is adsorbed. Each fragment is alone in its cell on a clean face, where a film that grows is crowded and rough. Energies are electronic, with no zero-point energy unless they say so. The slab is Al84Sc28, with its lowest 56 atoms held, in a cell of 2.03 nm² by 25 Å, with a dipole correction. Its k-mesh is 2×2 shifted for structures and 2×2 shifted for energies, which are extrapolated from a Gaussian smearing of 0.2 eV. Each energy had a search for lower electronic states. rev-vdW-DF2's also tested for a magnet, and the other methods have spin only where it found one. Wavenumbers are with the slab held still, so by the reduced mass the stretch of a bond to one of its atoms is too low, by up to about half where that atom is much the lighter. Reactants and products are each at their lowest found, and apart, from runs that aren't among those timed here. Free molecules and solids were relaxed in rev-vdW-DF2 too, in cells and meshes of their own, and each method has one cutoff for them and the slab. Atoms count as bonded within 1.22 times the sum of their covalent radii plus 0.1 Å, and hollows of different stacking aren't told apart.", "search": "The learned potential PET-MAD began 18 scans and 40 guesses with the bonds half made, and refined the lowest, which it also tried at 24 other places. Another learned potential climbed from 32 copies of the lowest tops. DFT tried 4 of the lowest paths, and a lower one may exist. Moves between sites and conformers are taken to be faster than the step. One calculator jumped between all these structures, which is the likely cause of any warning on its trajectory's energy.", "known_errors": ["Against 15 barriers of small molecules on Ru, Rh, Ir and NiAl, derived from measurements (three are those of functionals that match molecular beams, one of them RPBE), the mean absolute error was 0.41 eV (46% of the mean size) in rev-vdW-DF2, 0.50 (55%) in r²SCAN+rVV10, 0.35 (39%) in optB88-vdW and 0.16 (18%) in RPBE. On average rev-vdW-DF2 put the 7 from the gas 0.56 eV (77%) too low, the 5 splittings on the surface 0.29 eV (31%) too low and the 3 recombinations 0.28 eV (22%) too high. In rev-vdW-DF2, 29 differences between them of over 0.2 eV (0.87 on average) were 58% off, and 86% had the right sign. So rev-vdW-DF2 missed our pass mark (0.2 eV and 25%, with differences under 50% off and 85% right in sign). RPBE met it. Trends between faces are barely tested. No measured case had a halogen, a precursor or a large ligand, or was on Mo or a silicide.", "In all 26 whole reactions that were checked against tabulated enthalpies (of metal halides, carbonyls and RuO₄), all four methods put the way from the gaseous precursor to the film too far uphill, by a mean 1.6 to 1.9 eV a molecule (47% to 57% of the mean size). Their spread doesn't show this error, and how it's shared among the steps is unknown.", "A random 162 steps were searched again on PET-MAD alone, about three times as hard and from another seed. In rev-vdW-DF2 its top was over 0.1 eV lower (about 14% of a typical barrier) in 24, and that much higher in 11. Only 10 of the lower ones were converged saddles that lead to the products, and those were at most 0.5 eV lower.", "As a test of the program alone, VASP made r²SCAN+rVV10 single points on the same structures for 1099 steps of smaller fragments without spin. Its barriers differed from our DFT code's by a mean 0.004 eV (0.6% of their mean size), and by at most 0.03."], "outcome": "The top is a saddle that was converged on DFT's forces, with a negative curvature along its mode. DFT relaxations from its two sides gave the structures before and after it. Those could stop at 0.05 eV/Å, so either may be a shelf and no true minimum.", "top_above_the_reactants_eV": {"rev-vdW-DF2": 0.5, "r²SCAN+rVV10": 0.48, "optB88-vdW": 0.53, "RPBE": 0.6, "range": "0.12 eV, 23% of their mean size (0.05 eV without RPBE)"}, "top_above_the_free_molecule_eV": {"rev-vdW-DF2": -1.17, "r²SCAN+rVV10": -1.18, "optB88-vdW": -1.23, "RPBE": 0.68, "range": "1.91 eV, 179% of their mean size (0.06 eV without RPBE)", "signs": "differ, but only by RPBE's"}, "reaction_energy_eV": {"rev-vdW-DF2": -0.09, "r²SCAN+rVV10": -0.15, "optB88-vdW": -0.03, "RPBE": -0.13, "range": "0.12 eV, of values near zero (0.12 eV without RPBE)", "signs": "too near zero to tell"}, "rates": {"about": "By transition-state theory, at kT/h over the highest in free energy of the top and the two sides, with no tunnelling, diffusion or count of equivalent paths. Where two fragments meet, a constant is per site, and is to be multiplied by both coverages. The adsorbate's atoms vibrate harmonically on a rigid slab, with imaginary modes and those under 50 cm⁻¹ raised to that, which understates the entropy of what is loosely bound.", "°C": [200, 300, 400], "forward": {"rev-vdW-DF2_zero_point_change_to_the_top_eV": -0.01, "rev-vdW-DF2_prefactor_over_the_top_at_300_°C_per_s": "1.9e+12", "log10_rate_constant_per_s": {"rev-vdW-DF2": [7.0, 7.9, 8.6], "r²SCAN+rVV10": [7.2, 8.1, 8.7], "optB88-vdW": [6.7, 7.7, 8.4], "RPBE": [6.0, 7.1, 7.9], "range": [1.2, 1.0, 0.8], "range_without_RPBE": [0.5, 0.4, 0.3]}}, "backward": {"rev-vdW-DF2_zero_point_change_to_the_top_eV": 0.0, "rev-vdW-DF2_prefactor_over_the_top_at_300_°C_per_s": "1.3e+12", "log10_rate_constant_per_s": {"rev-vdW-DF2": [5.8, 6.9, 7.7], "r²SCAN+rVV10": [5.4, 6.6, 7.4], "optB88-vdW": [6.1, 7.2, 7.9], "RPBE": [4.4, 5.7, 6.7], "range": [1.7, 1.5, 1.2], "range_without_RPBE": [0.7, 0.6, 0.5]}}, "from_the_gas": {"about": "Of an ideal gas that is trapped at every collision, and then either leaves or takes this step, on 15 sites a nm².", "collisions_per_site_and_s_at_10_Pa": [6300.0, 5700.0, 5300.0], "log10_chance_per_collision": {"rev-vdW-DF2": [0.0, 0.0, 0.0], "r²SCAN+rVV10": [0.0, 0.0, 0.0], "optB88-vdW": [0.0, 0.0, 0.0], "RPBE": [-14.1, -12.7, -11.8], "range": [14.1, 12.7, 11.8], "range_without_RPBE": [0.0, 0.0, 0.0]}}}, "in_rev-vdW-DF2": {"apart": {"Al(C2H5)2(MeCp)*": "Al to 2 Al and 1 Sc; C to 1 Sc (×2); H to 1 Sc", "Al(C2H5)(MeCp)*": "Al to 2 Al and 1 Sc; C to 1 Sc", "C2H5*": "C to 1 Al and 1 Sc; C to 1 Sc"}, "along_the_path": {"before": {"eV_against_the_top_on_the_structures_mesh": -0.3, "parting_Al1–C9_Å": 2.03, "bonded": "Al to 2 Al and 1 Sc; C to 1 Sc (×2); H to 1 Sc"}, "top": {"eV_against_the_top_on_the_structures_mesh": 0.0, "parting_Al1–C9_Å": 2.46, "bonded": "Al to 2 Al and 1 Sc; H to 1 Sc; C to 1 Al; C to 1 Sc"}, "after": {"eV_against_the_top_on_the_structures_mesh": -0.57, "parting_Al1–C9_Å": 4.16, "bonded": "Al to 2 Al and 1 Sc; C to 1 Al and 1 Sc; C to 1 Sc (×2); H to 1 Sc"}}, "at_the_top": {"bonds_to_the_slab_Å": {"Al1–Al(s)": [2.6, 2.73], "Al1–Sc(s)": [2.96], "H4–Sc(s)": [2.28], "C9–Al(s)": [2.19], "C21–Sc(s)": [2.73]}, "own_bonds_Å": {"Al1–C2": 2.01, "C2–C5": 1.54, "Al1–C9": 2.46, "C9–C12": 1.53, "C16–C20": 1.49, "C20–C21": 1.39, "C21–C23": 1.44, "C23–C25": 1.38, "Al1–C27": 2.09, "C20–C27": 1.46, "C25–C27": 1.47}, "bader_charge_e": "not given, as its basins were doubtful", "work_function_eV": {"clean": 4.43, "with_it": 3.95}, "d_band_centre_of_the_bonded_atoms_when_clean_eV": 1.96, "largest_move_of_a_slab_atom_Å": 0.22, "wavenumbers_cm-1": "80i 47 56 64 77 95 109 115 120 135 155 162 168 204 215 227 241 247 265 285 334 348 395 472 539 570 582 611 634 707 762 796 820 869 900 901 911 944 960 961 977 982 984 997 1010 1080 1140 1161 1190 1201 1211 1236 1299 1323 1351 1355 1357 1359 1371 1414 1427 1430 1438 1442 1451 1468 1492 2719 2811 2823 2856 2888 2911 2918 2919 2952 2967 2973 2987 2992 3007 3010 3105 3137", "structure_Å": "Al1 0.00 0.00 2.09; C2 1.55 1.08 2.78; H3 2.16 0.36 3.36; H4 2.29 1.45 2.03; C5 1.19 2.29 3.66; H6 0.59 3.03 3.11; H7 0.60 1.98 4.55; H8 2.09 2.81 4.03; C9 1.12 -2.18 2.33; H10 2.21 -2.05 2.44; H11 0.73 -1.62 3.22; C12 0.73 -3.64 2.54; H13 -0.27 -3.89 2.14; H14 0.70 -3.95 3.60; H15 1.49 -4.31 2.07; C16 -2.51 -2.56 3.44; H17 -2.17 -3.13 2.56; H18 -3.51 -2.94 3.69; H19 -1.83 -2.79 4.28; C20 -2.57 -1.09 3.18; C21 -3.65 -0.38 2.68; H22 -4.64 -0.82 2.46; C23 -3.38 1.04 2.78; H24 -4.10 1.83 2.56; C25 -2.12 1.21 3.31; H26 -1.65 2.16 3.54; C27 -1.53 -0.12 3.52; H28 -0.90 -0.30 4.40; Sc(s) 1.54 1.22 -0.12; Al(s) 1.05 -1.67 0.20; Al(s) -1.18 0.25 -0.21; Sc(s) -3.91 -0.68 -0.03"}}, "notes": ["Whatever has over nine atoms other than H is in a wider cell than the rest. Each energy is taken against its own cell's clean slab.", "No barrier was sought between the gas and its adsorbed state."], "run_times": ["a search for a fragment's poses with the learned potential PET-MAD (140 atoms): 2,173 s on 16 vCPUs (Intel Xeon).", "a search for a step's saddles with the learned potential PET-MAD (140 atoms): 1,470 s on 16 vCPUs (AMD EPYC).", "rev-vdW-DF2 search for a saddle and its ends in our DFT code, with the learned potential PET-MAD choosing the steps, 2 runs (140 atoms): 860 to 1,265 s each on 16 vCPUs (AMD EPYC).", "rev-vdW-DF2 relaxation of a slab in our DFT code (112 atoms): 53 s on 16 vCPUs (AMD EPYC).", "rev-vdW-DF2 single point on a slab in our DFT code, with a search for lower electronic states, 3 runs (112 to 140 atoms): 30 to 324 s each on 16 vCPUs (AMD EPYC).", "r²SCAN+rVV10 single point on a slab in our DFT code, with a search for lower electronic states, 2 runs (112 to 140 atoms): 101 to 126 s each on 16 vCPUs (AMD EPYC).", "optB88-vdW single point on a slab in our DFT code, with a search for lower electronic states, 2 runs (112 to 140 atoms): 43 to 51 s each on 16 vCPUs (AMD EPYC).", "RPBE single point on a slab in our DFT code, with a search for lower electronic states, 2 runs (112 to 140 atoms): 31 to 48 s each on 16 vCPUs (AMD EPYC).", "searches for saddles and their ends with a learned potential, and not DFT (140 atoms): 31 s on one shared H100.", "rev-vdW-DF2 force constants of an adsorbate by finite differences in our DFT code, 5 runs (140 atoms): 913 to 1,707 s each on 16 vCPUs (AMD EPYC)."]}